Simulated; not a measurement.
{"formula": "Cs2UI4Br2", "space_group": "P-1", "property": "effective masses", "method": {"name": "r²SCAN+U without spin–orbit coupling or phonons, as the bare bands' conductivity masses, averaged over each edge's carriers at 300 K", "program": "The DFT code and BoltzTraP2 26.3.1"}, "notes": ["A carrier's mass is the harmonic mean over directions.", "The distance to the next band is the least at one k-point, among the states within 0.1 eV of the edge.", "A density-of-states mass is that of one band with both spins which would hold as many carriers.", "The moments are held in their order, which a real crystal may have lost at 300 K. Another order, even of nearly the same energy, can halve or double a heavy mass.", "Values are capped at 50 mₑ. A heavier mass is only rough, and the interpolation's noise can make it far too light.", "These masses can depend strongly on the U, and with the same U two codes differed by a quarter in one of our tests. Real carriers in such a crystal may hop as small polarons, which are left out.", "In reality an actinide's 5f bands are much changed by spin–orbit coupling and by correlation, which are left out, so the figures for any edge that is made of them are only a rough guide.", "Coordinates of k are in the reciprocal axes of the conventional cell.", "The remaining notes are on the crystal's structure and ground state.", "The ground state's moments on uranium are the spins alone, without the orbital moments that spin–orbit coupling brings. The real moments on uranium, and their order, may be quite different, or they may vanish.", "An order of f orbitals can distort a crystal far more here than it really does.", "In our tests on UO₂, CeO₂ and CeF₃, the gap in r²SCAN+U was about 1 to 3 eV too narrow (against the measured gaps in Chen and Kaltsoyannis, J. Phys. Chem. C 126, 11426, 2022; Lukens et al., Chemical Science, 2023; and Itoh et al., Journal of Luminescence, 2009).", "With spin–orbit coupling a gap in r²SCAN+U is usually too narrow, so it needn't be nearer the real one than the gap without.", "r²SCAN+U can choose the wrong magnetic order, or give one to a crystal that really has none."], "caution": "Some of these results are doubtful; see the notes after them.", "values": {"electron_mass_mₑ": 48, "electron_masses_by_direction_mₑ": {"along a": 19, "at 10° from b": "over 50", "at 8° from the normal to the ab plane": "over 50"}, "electron_density_of_states_mass_mₑ": 10, "effective_density_of_conduction_states_at_300_K_per_cm3": 8.5e+20, "conduction_bottom_at": "zone-boundary point k = (0, 0.5, 0.5)", "distance_to_the_next_conduction_band_of_its_spin_eV": 0.25, "distance_to_the_conduction_bottom_of_the_other_spin_eV": 1.07, "hole_mass_mₑ": 3.3, "hole_masses_by_direction_mₑ": {"at 4° from the normal to the bc plane": 1.8, "at 10° from [01−1]": 4.6, "at 9° from [011]": 7.1}, "hole_density_of_states_mass_mₑ": 2.1, "effective_density_of_valence_states_at_300_K_per_cm3": 7.9e+19, "valence_top_at": "zone-boundary point k = (0.5, 0, 0)", "distance_to_the_next_valence_band_of_its_spin_eV": 0.02, "distance_to_the_valence_top_of_the_other_spin_eV": 0.29}, "structure": {"cell": {"a": 6.902, "b": 8.14, "c": 8.223, "alpha": 62.86, "beta": 85.55, "gamma": 85.17}, "sites": [["Cs", "2i", 0.2762, 0.3256, 0.3536], ["U", "1a", 0, 0, 0], ["I", "2i", 0.2132, 0.3525, 0.8576], ["I", "2i", 0.2243, 0.83, 0.3522], ["Br", "2i", 0.2788, 0.8591, 0.8337]], "relaxed_in": "r²SCAN+U (U = 1 eV on uranium)", "starting_structure": "a calculated one from the Alexandria database"}, "ground_state": {"method": "r²SCAN+U", "program": "dft", "energy_above_hull_meV_per_atom": 10, "magnetic_order": "ferromagnetic", "kind_of_order_is_decided_in_this_method": false}, "notes_on_the_results": {"notes": ["Electrons, whose edge lies at the zone-boundary point k = (0, 0.5, 0.5): 19.2 mₑ along a, 130 at 10° from b and 370 at 8° from the normal to the ab plane, with a harmonic mean of 47.9. Their density-of-states mass, that of one band with both spins which would hold as many carriers as all their valleys do, is 10.4 mₑ. At the edge's own wavevector, the next band of its spin lies 0.31 eV higher. Among the states within 0.1 eV of the edge, that vertical distance falls to about 0.25 eV. The other spin's edge lies about 1.07 eV higher.", "The gap of these bands, 1.45 eV, is well under HSE06's, 2.58, so their edges may be other states than the real ones, or have other shapes.", "The remaining notes are on the crystal's structure and ground state.", "The crystal's relaxation began in space group C2/m with 9 atoms in the primitive cell, and didn't keep that symmetry.", "The magnetic order is undecided, since the lowest states are too close to rank with confidence.", "The gap depends on the order: in r²SCAN+U and on the same k-points, another state, with opposed spins and no net moment, has a gap that is 0.14 eV wider."], "on_the_method": {"known_error": "We have no test on magnets or on bands as narrow as its electrons' and holes', whose masses depend strongly on the functional and the U, and whose real carriers often hop as small polarons."}}, "run_times": {"this_property": ["r²SCAN+U single point with band energies, 5 runs (9 atoms, 120 k-points, spin-polarised): from 88 s (bands at 21 k-points) to 2.9 min (bands at 320 k-points) on 16 vCPUs, summing to 9.7 min.", "BoltzTraP2, band interpolation and Boltzmann transport (9 atoms, 8 bands, 354 irreducible k-points): 6 s on 4 vCPUs (AMD EPYC).", "Together these used 2.6 vCPU-hours."]}}